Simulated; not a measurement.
{"formula": "KSrCuBr4", "space_group": "P2_1/m", "property": "electric field gradients and quadrupole couplings", "method": {"name": "r²SCAN+rVV10", "program": "dft", "known_error": "In our tests on 74 crystals, 83 quadrupole couplings of various elements lay typically 10% from the measured ones, and within 25% four times in five, though small ones can be far off."}, "notes": ["The gradients are for atoms at rest. Vzz is the tensor's principal value of largest size. A coupling is the size of eQVzz/h, for the isotope's tabulated quadrupole moment Q (Stone, IAEA, INDC(NDS)-0833, 2021). A site's number counts its element's sites in the structure's order.", "The remaining notes are on the crystal's structure and ground state.", "r²SCAN binds monovalent Cu in halides too weakly against divalent Cu and the metal, by 0.3 to 0.5 eV for each Cu atom in our tests against measurement. So it makes the real CuCl, CuBr and CuI unstable, and halides with less Cu too stable.", "r²SCAN+rVV10 puts Cu's and Ag's filled d levels too high, so such a compound's gap is typically 1 to 2 eV too narrow, and can close."], "values": {"sites": {"K": {"Vzz_1e21_V_per_m2": -0.82, "asymmetry": 0.39, "isotope": "39K", "quadrupole_coupling_size_MHz": 1.19, "highest_NQR_line_MHz": 0.611}, "Sr": {"Vzz_1e21_V_per_m2": 4.5, "asymmetry": 0.6, "isotope": "87Sr", "quadrupole_coupling_size_MHz": 33.2, "highest_NQR_line_MHz": 5.37}, "Cu": {"Vzz_1e21_V_per_m2": -0.56, "asymmetry": 0.05, "Vzz_axis": "towards a neighbouring Br", "isotope": "63Cu", "quadrupole_coupling_size_MHz": 2.97, "highest_NQR_line_MHz": 1.48}, "Br1": {"Vzz_1e21_V_per_m2": 12.2, "asymmetry": 0.04, "isotope": "79Br", "quadrupole_coupling_size_MHz": 91.2, "highest_NQR_line_MHz": 45.6}, "Br2": {"Vzz_1e21_V_per_m2": 14.7, "asymmetry": 0.31, "isotope": "79Br", "quadrupole_coupling_size_MHz": 110, "highest_NQR_line_MHz": 55.9}, "Br3": {"Vzz_1e21_V_per_m2": 4.64, "asymmetry": 0.27, "isotope": "79Br", "quadrupole_coupling_size_MHz": 34.7, "highest_NQR_line_MHz": 17.5}}}, "structure": {"cell": {"a": 6.877, "b": 7.184, "c": 8.862, "beta": 108.63}, "sites": [["K", "2e", 0.2353, 0.25, 0.0558], ["Sr", "2e", 0.2348, 0.25, 0.559], ["Cu", "2e", 0.7673, 0.25, 0.6844], ["Br", "2e", 0.569, 0.25, 0.4046], ["Br", "2e", 0.5851, 0.25, 0.8742], ["Br", "4f", 0.0145, 0.5077, 0.7325]], "relaxed_in": "r²SCAN+rVV10", "starting_structure": "a calculated one from the Alexandria database"}, "ground_state": {"method": "r²SCAN+rVV10", "program": "dft", "energy_above_hull_meV_per_atom": 29, "magnetic_order": "none"}, "notes_on_the_results": {"notes": ["By Löwdin's projections, Cu's d orbitals hold 9.89 electrons, and dxy + dx²−y² − (dxz + dyz)/2 − dz² is +0.02, with z along the axis of Vzz. These counts move charge from anions to cations, so they compare only between sites with like neighbours, and to about 0.03 electron. A positive imbalance makes Vzz more positive, but uneven p orbitals, which aren't counted, often outweigh it."]}, "run_times": {"this_property": ["r²SCAN+rVV10 single point with electric field gradients (14 atoms, 96 k-points): 11 s on 16 vCPUs (Intel Xeon).", "r²SCAN+rVV10 single point (14 atoms, 96 k-points): 23 s on 16 vCPUs (Intel Xeon).", "Together these used 9.1 vCPU-minutes."]}}